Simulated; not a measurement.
{"formula": "TlBiZnCl6", "space_group": "P-31c", "property": "Bader charges", "method": {"name": "r²SCAN+rVV10, with Bader's analysis of the density", "program": "our DFT code", "known_error": "In our tests on over 100 crystals, our DFT code's and VASP's mean charges of an element differed by 0.01 e in the median, and by about 0.3 e at most, in perchlorates, where our DFT code's match a calculation with all the electrons."}, "notes": ["A Bader charge is not an oxidation state: in a salt it's usually smaller, and in an alloy it also counts how the atoms share the space.", "Our own script averages the atoms' charges, and gives any maximum of the density on a bond between two like atoms of a non-metal or metalloid to those atoms.", "The values leave out spin–orbit coupling.", "The remaining notes are on the crystal's structure and ground state.", "Without spin–orbit coupling, the gap in r²SCAN+rVV10 of a compound of Pb, Bi or Po can be far wider than the real one, as it is in PbTe and Bi₂Te₃.", "With spin–orbit coupling a gap in r²SCAN+rVV10 is usually too narrow, so it needn't be nearer the real one than the gap without."], "structure": {"cell": {"a": 6.76, "c": 13.413}, "sites": [["Tl", "2b", 0, 0, 0], ["Bi", "2c", "1/3", "2/3", 0.25], ["Zn", "2d", "2/3", "1/3", 0.25], ["Cl", "12i", 0.0282, 0.3863, 0.6405]], "relaxed_in": "r²SCAN+rVV10", "starting_structure": "a calculated one from the Alexandria database"}, "values": {"mean_charges_e": {"Tl": 0.79, "Bi": 1.76, "Zn": 1.24, "Cl": -0.63}, "mean_basin_volumes_Å3": {"Tl": 32.6, "Bi": 20.6, "Zn": 10.4, "Cl": 32.4}}, "ground_state": {"method": "r²SCAN+rVV10", "program": "our DFT code", "energy_above_hull_meV_per_atom": 46, "magnetic_order": "none"}, "notes_on_the_results": {"notes": ["The basins leave out 3% of the cell, where the density is under 0.001 electrons per bohr³."]}, "run_times": {"this_property": ["Our DFT code, r²SCAN+rVV10 single point with Bader charges (18 atoms, 75 k-points): 68 s on 4 vCPUs (Intel Xeon)."]}}